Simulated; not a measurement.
{"step": "Mo(CH2CHCH2)Cp(CO)2* + H* → Mo(CH2CHCH2)(CO)2* + CpH*", "covered_by": "H*, 8 in the cell, or 4.6 a nm²", "abbreviations": {"CpH": "cyclopentadiene, C5H6", "Cp": "cyclopentadienyl, C5H5"}, "face": "Mo(110)", "about": "Part of a network of reactions for the thermal atomic layer deposition of Mo on itself. The slab was cut from the crystal at rev-vdW-DF2's lattice (a = 3.149 Å), and is 6.7 Å thick, with its lowest 50% of atoms held. In rev-vdW-DF2's tests of this slab with Cl, CO and an adatom, a finer k-mesh than the energies' moved an energy of adsorption by up to 0.03 eV (1.5%), a wider cell (where the site was the same) by 0.02 eV (0.8%), and more held layers by 0.02 eV (0.9%), where the percentages are of those energies' mean size. ", "method": "Plane-wave PAW DFT in our DFT code. rev-vdW-DF2 made the structures and vibrations, from starts that learned potentials proposed, and r²SCAN+rVV10, optB88-vdW and RPBE are single points on those structures. optB88-vdW is close kin to rev-vdW-DF2, so their agreement shows little. RPBE has no dispersion, so it binds large fragments too weakly, to the slab and to each other. A star marks what is adsorbed. Energies are electronic, with no zero-point energy unless they say so. PET-MAD ran with D3 dispersion. The slab is Mo100, with its lowest 50 atoms held, in a cell of 1.75 nm² by 25 Å, with a dipole correction. Its k-mesh is 2×2 shifted for structures and 3×3 for energies, which are extrapolated from a Gaussian smearing of 0.2 eV. Each energy had a search for lower electronic states. rev-vdW-DF2's also tested for a magnet, and the other methods have spin only where it found one. In a bond or a structure the slab's atoms are marked (s) and the layer's (l), and z is from the slab's highest atom under the layer alone. Atoms count as bonded within 1.22 times the sum of their covalent radii plus 0.1 Å, and hollows of different stacking aren't told apart. Wavenumbers are with the slab held still, so by the reduced mass the stretch of a bond to one of its atoms is too low, by up to about half where that atom is much the lighter. The layer is held still too, so the stretch of a heavy atom's bond to one of its light atoms can be several times too low. The layer's copies are spectators, and whatever the equation names is added to them. Every structure has that same count, which stay whole on the slab but are arranged anew, and its energy is taken against the layer alone, as its own search arranged it, which needn't be the lowest way. What is added can squeeze the spectators into the rest of a small cell, which can cost more than on a wide face at this coverage. Only a metal atom that is added, bare or in a complex, may bond to spectators, and not if one of its ligands is their like. Any other bond to one counts as another species, and so as another step. Whether such a layer would form, or last at a process's temperature, isn't tested here. Each reactant and product is at its lowest found, in a cell of its own with the whole layer. But Mo(CH2CHCH2)Cp(CO)2* was sought by landing the free molecule, so a lower form may lie behind a barrier. A path may pass through such a form, and the values still count from the given one.", "the_layer_alone_in_rev-vdW-DF2": {"copies_by_their_bonds": {"H to 3 Mo": 8}}, "search": "The learned potential PET-MAD began 64 scans, and refined the lowest. Another search began from a low pose of Mo(CH2CHCH2)Cp(CO)2* that DFT had relaxed. DFT tried only the lowest few paths, and a lower one may exist. Moves between sites, of the spectators too, are taken to be faster than the step.", "known_errors": ["Against 15 barriers of small molecules on Ru, Rh, Ir and NiAl, derived from measurements (three are those of functionals that match molecular beams, one of them RPBE), the mean absolute error was 0.41 eV (46% of the mean size) in rev-vdW-DF2, 0.50 (55%) in r²SCAN+rVV10, 0.35 (39%) in optB88-vdW and 0.16 (18%) in RPBE. On average rev-vdW-DF2 put the 7 from the gas 0.56 eV (77%) too low, the 5 splittings on the surface 0.29 eV (31%) too low and the 3 recombinations 0.28 eV (22%) too high. In rev-vdW-DF2, 29 differences between them of over 0.2 eV (0.87 on average) were 58% off, and 86% had the right sign. So rev-vdW-DF2 missed our pass mark (0.2 eV and 25%, with differences under 50% off and 85% right in sign). RPBE met it. Trends between faces are barely tested. No measured case had a halogen, a precursor or a large ligand, or was on Mo or a silicide.", "In all 26 whole reactions that were checked against tabulated enthalpies (of metal halides, carbonyls and RuO₄), all four methods put the way from the gaseous precursor to the film too far uphill, by a mean 1.6 to 1.9 eV a molecule (47% to 57% of the mean size). Their spread doesn't show this error, and how it's shared among the steps is unknown.", "That check is of clean faces. Among spectators only two values were checked, water's binding among O on Ru and CO's barrier to burning among O on Rh (with 0.44 of a layer, against the measured 0.5), and the mean absolute error was 0.18 eV (20% of the mean size) in rev-vdW-DF2, 0.33 (37%) in r²SCAN+rVV10, 0.18 (21%) in optB88-vdW and 0.27 (30%) in RPBE. These are too few for a pass.", "A lower arrangement may exist. A fragment that is no step's reactant has seldom had such a start.", "Of 161 random states and tops on covered faces, a search twice as long from another seed found one lower by over 0.1 eV for 29 (18%), by 1.12 eV at most, and only a higher one for 25. It found one for 1 of the 2 that had none.", "In 14 random cases with no spin in the narrower cells, VASP's r²SCAN+rVV10 gave the saddles' heights over their two ends within 0.008 eV of this program's on average (1.0% of their mean size), and 0.04 eV at worst."], "outcome": "The top is a saddle that was converged on DFT's forces, with a negative curvature along its mode. DFT relaxations from its two sides gave the structures before and after it. Those could stop at 0.05 eV/Å, so either may be a shelf and no true minimum. It's the highest point of a path of several stages, not all of which DFT followed.", "top_above_the_reactants_eV": {"covered": {"rev-vdW-DF2": 2.95, "r²SCAN+rVV10": 3.18, "optB88-vdW": 2.87, "RPBE": 3.05, "range": "0.31 eV, 10% of their mean size (0.31 eV without RPBE)"}}, "rates": {"about": "By transition-state theory, at kT/h over the highest in free energy of the top and the two sides, with no tunnelling, diffusion or count of equivalent paths. Where two fragments meet, a constant is per site, and is to be multiplied by both coverages. The adsorbate's atoms vibrate harmonically on a rigid slab, with imaginary modes and those under 50 cm⁻¹ raised to that, which understates the entropy of what is loosely bound. They leave out the layer's own vibrations and the entropy of its arrangements. The products apart have no energy here, so no rise to them is counted.", "°C": [200, 300, 400], "forward": {"rev-vdW-DF2_zero_point_change_to_the_top_eV": 0.01, "rev-vdW-DF2_prefactor_over_the_top_at_300_°C_per_s": "1.2e+13", "log10_rate_constant_per_s": {"rev-vdW-DF2": [-18.5, -12.9, -9.0], "r²SCAN+rVV10": [-20.9, -14.9, -10.7], "optB88-vdW": [-17.6, -12.2, -8.4], "RPBE": [-19.6, -13.8, -9.8], "range": [3.3, 2.7, 2.3], "range_without_RPBE": [3.3, 2.7, 2.3]}}}, "in_rev-vdW-DF2": {"apart": {"Mo(CH2CHCH2)Cp(CO)2*": "Mo to 4 Mo; C to 3 Mo (×3); H to 1 Mo; C to 1 Mo; C to 2 Mo; O to 2 Mo (×2)", "H*": "H to 3 Mo"}, "along_the_path": {"before": {"eV_against_the_top_on_the_structures_mesh": -0.03, "parting_Mo1–C16_Å": 2.86, "forming_C12–H24_Å": 1.12, "bonded": "Mo to 4 Mo; C to 3 Mo (×3); H to 1 Mo (×2); C to 1 Mo; C to 2 Mo (×2); O to 1 Mo; O to 2 Mo"}, "top": {"eV_against_the_top_on_the_structures_mesh": 0.0, "parting_Mo1–C16_Å": 3.4, "forming_C12–H24_Å": 1.12, "bonded": "Mo to 4 Mo; C to 3 Mo (×3); H to 1 Mo (×2); C to 1 Mo (×2); C to 2 Mo; O to 1 Mo; O to 2 Mo"}, "after": {"eV_against_the_top_on_the_structures_mesh": -0.63, "parting_Mo1–C16_Å": 4.56, "forming_C12–H24_Å": 1.17, "bonded": "Mo to 4 Mo; C to 3 Mo (×3); H to 1 Mo (×2); C to 1 Mo (×3); C to 2 Mo (×2); O to 1 Mo; O to 2 Mo"}}, "at_the_top": {"bonds_to_the_slab_Å": {"Mo1–Mo(s)": [2.44, 2.67, 2.94, 3.03], "C2–Mo(s)": [2.34, 2.36, 2.42], "H3–Mo(s)": [2.11], "C5–Mo(s)": [2.18], "C7–Mo(s)": [2.41, 2.43], "C14–Mo(s)": [2.55], "H15–Mo(s)": [2.11], "C20–Mo(s)": [2.14, 2.33, 2.34], "O21–Mo(s)": [2.12], "C22–Mo(s)": [2.09, 2.39, 2.42], "O23–Mo(s)": [2.14, 2.32]}, "own_bonds_Å": {"C2–H3": 1.15, "Mo1–C5": 2.5, "C2–C5": 1.49, "C5–C7": 1.47, "C10–C12": 1.49, "C12–C14": 1.53, "C14–C16": 1.41, "C10–C18": 1.37, "C16–C18": 1.43, "Mo1–C20": 2.1, "C20–O21": 1.32, "Mo1–C22": 2.06, "C22–O23": 1.36}, "bader_charge_e": -2.88, "bader_charges_e": {"Mo1": 0.75, "C2": -0.42, "C5": -0.28, "C7": -0.33, "C10": -0.02, "C12": 0.0, "C14": -0.23, "C16": -0.05, "C18": -0.02, "C20": -0.17, "O21": -1.08, "C22": -0.24, "O23": -1.08}, "work_function_eV": {"the_layer_alone": 4.85, "with_it": 4.03}, "wavenumbers_cm-1": "33i 69 89 100 122 131 140 166 176 185 191 194 236 267 291 316 326 336 342 360 377 389 418 426 450 492 511 525 624 670 672 741 764 779 815 843 889 908 914 922 936 969 993 1029 1047 1054 1057 1061 1075 1088 1120 1144 1200 1236 1243 1294 1318 1358 1382 1384 1501 2472 2631 2735 2742 2758 2803 2908 2995 3098 3111 3130", "to_the_nearest_spectators_Å": ["H8–H(l) 2.07", "H15–H(l) 2.28", "O23–H(l) 2.58"], "structure_Å": "Mo1 0.00 0.00 1.93; C2 -1.51 -3.32 1.73; H3 -2.45 -3.91 2.01; H4 -0.65 -3.92 2.12; C5 -1.52 -1.95 2.31; H6 -0.90 -1.78 3.22; C7 -2.74 -1.17 2.08; H8 -3.70 -1.71 2.27; H9 -2.78 -0.19 2.57; C10 3.87 1.52 4.11; H11 4.54 0.91 4.73; C12 4.33 2.39 3.00; H13 4.93 3.24 3.37; C14 3.04 2.88 2.36; H15 3.02 3.96 2.04; C16 2.00 2.44 3.19; H17 0.97 2.80 3.13; C18 2.51 1.58 4.21; H19 1.90 1.06 4.95; C20 -0.78 1.91 1.54; O21 -0.80 3.12 2.06; C22 1.99 -0.20 1.44; O23 3.31 -0.09 1.74; H24 5.03 1.84 2.32; Mo(s) -1.30 -1.55 0.18; Mo(s) -2.05 1.12 0.00; Mo(s) 1.49 -1.54 -0.08; Mo(s) 0.74 1.16 -0.07; Mo(s) -3.02 -4.05 -0.02; Mo(s) -0.27 -4.08 -0.09; Mo(s) -3.98 -1.37 0.00; Mo(s) 2.47 3.72 0.01; Mo(s) -0.30 3.65 0.07; Mo(s) 3.37 1.24 0.07; Mo(s) 4.26 -1.41 0.08; H(l) -4.39 -3.17 0.98; H(l) 1.13 4.72 1.01; H(l) 5.78 -0.47 1.08"}}, "notes": ["Some of the clean face's values are from a cell of another width.", "The clean face's top is no saddle."], "doubts": ["Some of these results are doubtful; see the notes after them."], "notes_on_the_results": {"doubts": ["Mo(CH2CHCH2)Cp(CO)2* is 0.22 eV higher in rev-vdW-DF2 in the lowest pose found with no bond past the usual limit.", "In rev-vdW-DF2 2 of 4 starts of Mo(CH2CHCH2)Cp(CO)2* didn't stay as they were. The lowest of those became MoCp(CO)2* + CH2CHCH2*, 0.06 eV above the given state, which may be short-lived.", "On PET-MAD 19 of 112 starts of Mo(CH2CHCH2)Cp(CO)2* on the clean face broke up, so it may split as it lands. Its state is only the lowest that stayed whole.", "The new bond has already formed in the minimum before this top. DFT didn't follow the way there, so the barrier may be too low."]}, "run_times": ["a search for a fragment's layers with the learned potential PET-MAD (142 atoms): 2,122 s on 16 vCPUs (AMD EPYC).", "anneals by molecular dynamics, and relaxations with a learned potential, and not DFT (108 atoms): 107 s on one shared H100.", "relaxations with a learned potential, and not DFT (108 atoms): 2 s on one shared H100.", "rev-vdW-DF2 relaxation of a slab in our DFT code, 4 runs (108 atoms): 71 to 119 s each on 16 vCPUs (AMD EPYC).", "rev-vdW-DF2 single point on a slab in our DFT code, with a search for lower electronic states, 3 runs (108 to 132 atoms): 48 to 877 s each on 16 vCPUs (AMD EPYC, Intel Xeon).", "a search for a fragment's poses with the learned potential PET-MAD (123 atoms): 1,533 s on 16 vCPUs (AMD EPYC).", "a search for a step's saddles with the learned potential PET-MAD, 3 runs (124 to 132 atoms): 5,429 to 7,749 s each on 16 vCPUs (AMD EPYC, Intel Xeon).", "a search for a fragment's poses among spectators with the learned potential PET-MAD (131 atoms): 1,037 s on 16 vCPUs (Intel Xeon).", "rev-vdW-DF2 search for a saddle and its ends in our DFT code, with the learned potential PET-MAD choosing the steps, 2 runs (132 atoms): 2,345 to 13,198 s each on 16 vCPUs (AMD EPYC, Intel Xeon).", "a run of our DFT code that needed more memory (108 atoms): 444 s on 16 vCPUs (AMD EPYC).", "rev-vdW-DF2 single point on a slab in our DFT code, with a search for lower electronic states (108 atoms): 205 s on 32 vCPUs (AMD EPYC).", "r²SCAN+rVV10 single point on a slab in our DFT code, with a search for lower electronic states, 2 runs (108 to 132 atoms): 216 to 513 s each on 16 vCPUs (AMD EPYC).", "optB88-vdW single point on a slab in our DFT code, with a search for lower electronic states, 2 runs (108 to 132 atoms): 85 to 213 s each on 16 vCPUs (AMD EPYC).", "RPBE single point on a slab in our DFT code, with a search for lower electronic states, 2 runs (108 to 132 atoms): 67 to 72 s each on 16 vCPUs (AMD EPYC).", "rev-vdW-DF2 force constants of an adsorbate by finite differences in our DFT code, 4 runs (132 atoms): 1,551 to 4,061 s each on 16 vCPUs (AMD EPYC, Intel Xeon)."]}